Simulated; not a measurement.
{"formula": "CaNi2Ge", "space_group": "P6_3/mmc", "property": "electric field gradients and quadrupole couplings", "method": {"name": "r²SCAN", "program": "our DFT code", "known_error": "In our tests on 74 crystals, 83 quadrupole couplings of various elements lay typically 10% from the measured ones, and within 25% four times in five, though small ones can be far off."}, "notes": ["The gradients are for atoms at rest. Vzz is the tensor's principal value of largest size. A coupling is the size of eQVzz/h, for the isotope's tabulated quadrupole moment Q (Stone, IAEA, INDC(NDS)-0833, 2021).", "The gradient at Ni is less sure than the known error says. In our repeats of gradients over 0.3 × 10²¹ V/m² that passed our other checks, our DFT code's and VASP's sizes differed by over a quarter at 17 of 48 sites of Ni and 12 of 44 of Ir, against 4% of all others."], "caution": "Some of these results are doubtful; see the notes after them.", "values": {"sites": {"Ca": {"Vzz_1e21_V_per_m2": -3.66, "asymmetry": 0.0, "Vzz_axis": "along c (towards a neighbouring Ni)", "isotope": "43Ca", "quadrupole_coupling_size_MHz": 3.61, "highest_NQR_line_MHz": 0.773}, "Ni": {"Vzz_1e21_V_per_m2": 3.31, "asymmetry": 0.0, "isotope": "61Ni", "quadrupole_coupling_size_MHz": 13.0, "highest_NQR_line_MHz": 6.48}, "Ge": {"Vzz_1e21_V_per_m2": 14.2, "asymmetry": 0.0, "isotope": "73Ge", "quadrupole_coupling_size_MHz": 67.1, "highest_NQR_line_MHz": 11.2}}}, "structure": {"cell": {"a": 4.055, "c": 9.782}, "sites": [["Ca", "2c", "1/3", "2/3", 0.25], ["Ni", "4f", "1/3", "2/3", 0.5377], ["Ge", "2a", 0, 0, 0]], "relaxed_in": "r²SCAN", "starting_structure": "a calculated one from the Open Quantum Materials Database"}, "ground_state": {"method": "r²SCAN", "program": "our DFT code", "energy_above_hull_meV_per_atom": 1, "magnetic_order": "none"}, "notes_on_the_results": {"notes": ["At Ni and Ge, a coarser mesh of k-points may change the gradient by up to a quarter, or by 0.04 × 10²¹ V/m² where it is small."]}, "run_times": {"this_property": ["Our DFT code, r²SCAN single point with electric field gradients (8 atoms, 3,600 k-points): 13 s on 16 vCPUs (AMD EPYC).", "Our DFT code, r²SCAN single point with electric field gradients (8 atoms, 1,792 k-points): 23 s on 4 vCPUs (AMD EPYC).", "Together these used 5.0 vCPU-minutes."]}}